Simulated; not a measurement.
{"formula": "MgIn2S4", "space_group": "P-1", "property": "electric field gradients and quadrupole couplings", "method": {"name": "r²SCAN+rVV10", "program": "dft", "known_error": "In our tests on 74 crystals, 83 quadrupole couplings of various elements lay typically 10% from the measured ones, and within 25% four times in five, though small ones can be far off."}, "notes": ["The gradients are for atoms at rest. Vzz is the tensor's principal value of largest size. A coupling is the size of eQVzz/h, for the isotope's tabulated quadrupole moment Q (Stone, IAEA, INDC(NDS)-0833, 2021). A site's number counts its element's sites in the structure's order.", "Spin–orbit coupling is left out, which can move the gradients at and beside In. In our tests it moved some heavy elements' by next to nothing, and Bi's in Bi₂Se₃ by over half.", "The remaining notes are on the crystal's structure and ground state.", "The gap in r²SCAN+rVV10 is typically 20 to 30% too narrow, by our tests."], "caution": "Some of these results are doubtful; see the notes after them.", "structure": {"cell": {"a": 6.77, "b": 7.818, "c": 12.769, "alpha": 81.12, "beta": 84.92, "gamma": 89.97}, "sites": [["Mg", "2i", 0.1328, 0.1996, 0.1997], ["Mg", "2i", 0.2493, 0.3747, 0.4985], ["In", "2i", 0.1392, 0.6997, 0.2011], ["In", "2i", 0.2401, 0.8755, 0.5002], ["In", "2i", 0.3699, 0.046, 0.8014], ["In", "2i", 0.3697, 0.5554, 0.7974], ["S", "2i", 0.0988, 0.6478, 0.3945], ["S", "2i", 0.105, 0.154, 0.3918], ["S", "2i", 0.1837, 0.7798, 0.879], ["S", "2i", 0.1865, 0.2815, 0.8785], ["S", "2i", 0.3103, 0.9723, 0.1202], ["S", "2i", 0.3121, 0.467, 0.1217], ["S", "2i", 0.3986, 0.5981, 0.6036], ["S", "2i", 0.4009, 0.1008, 0.6062]], "relaxed_in": "r²SCAN+rVV10", "starting_structure": "a calculated one from the Alexandria database"}, "values": {"sites": {"Mg1": {"Vzz_1e21_V_per_m2": -0.4, "asymmetry": 0.09, "isotope": "25Mg", "quadrupole_coupling_size_MHz": 1.93, "highest_NQR_line_MHz": 0.577}, "Mg2": {"Vzz_1e21_V_per_m2": 0.31, "asymmetry": 0.28, "isotope": "25Mg", "quadrupole_coupling_size_MHz": 1.5, "highest_NQR_line_MHz": 0.443}, "In1": {"Vzz_1e21_V_per_m2": 4.86, "asymmetry": 0.81, "Vzz_axis": "towards a neighbouring S", "isotope": "115In", "quadrupole_coupling_size_MHz": 90.8, "highest_NQR_line_MHz": 14.3}, "In2": {"Vzz_1e21_V_per_m2": 2.65, "asymmetry": 0.63, "Vzz_axis": "at 69° to its shortest bond (to S)", "isotope": "115In", "quadrupole_coupling_size_MHz": 49.5, "highest_NQR_line_MHz": 7.97}, "In3": {"Vzz_1e21_V_per_m2": 3.51, "asymmetry": 0.29, "Vzz_axis": "towards a neighbouring S", "isotope": "115In", "quadrupole_coupling_size_MHz": 65.5, "highest_NQR_line_MHz": 10.8}, "In4": {"Vzz_1e21_V_per_m2": 4.84, "asymmetry": 0.97, "Vzz_axis": "at 80° to its shortest bond (to S)", "isotope": "115In", "quadrupole_coupling_size_MHz": 90.3, "highest_NQR_line_MHz": 13.8}, "S1": {"Vzz_1e21_V_per_m2": 8.73, "asymmetry": 0.66, "isotope": "33S", "quadrupole_coupling_size_MHz": 14.6, "highest_NQR_line_MHz": 7.84}, "S2": {"Vzz_1e21_V_per_m2": -4.98, "asymmetry": 0.56, "isotope": "33S", "quadrupole_coupling_size_MHz": 8.35, "highest_NQR_line_MHz": 4.39}, "S3": {"Vzz_1e21_V_per_m2": -9.38, "asymmetry": 0.53, "isotope": "33S", "quadrupole_coupling_size_MHz": 15.7, "highest_NQR_line_MHz": 8.23}, "S4": {"Vzz_1e21_V_per_m2": -6.64, "asymmetry": 0.06, "isotope": "33S", "quadrupole_coupling_size_MHz": 11.1, "highest_NQR_line_MHz": 5.57}, "S5": {"Vzz_1e21_V_per_m2": -9.24, "asymmetry": 0.54, "isotope": "33S", "quadrupole_coupling_size_MHz": 15.5, "highest_NQR_line_MHz": 8.12}, "S6": {"Vzz_1e21_V_per_m2": -9.27, "asymmetry": 0.54, "isotope": "33S", "quadrupole_coupling_size_MHz": 15.6, "highest_NQR_line_MHz": 8.15}, "S7": {"Vzz_1e21_V_per_m2": 8.96, "asymmetry": 0.69, "isotope": "33S", "quadrupole_coupling_size_MHz": 15.0, "highest_NQR_line_MHz": 8.09}, "S8": {"Vzz_1e21_V_per_m2": 7.49, "asymmetry": 0.75, "isotope": "33S", "quadrupole_coupling_size_MHz": 12.6, "highest_NQR_line_MHz": 6.86}}}, "ground_state": {"method": "r²SCAN+rVV10", "program": "dft", "energy_above_hull_meV_per_atom": 24, "magnetic_order": "none"}, "notes_on_the_results": {"notes": ["By Löwdin's projections, In1's p orbital along the axis of Vzz holds 0.49 electrons, and the two across it 0.53 each on average; In3's p orbital along the axis of Vzz holds 0.50 electrons, and the two across it 0.52 each on average; In4's p orbital along the axis of Vzz holds 0.50 electrons, and the two across it 0.52 each on average. These counts move charge from anions to cations, so they compare only between sites with like neighbours, and to about 0.03 electron. In our tests an imbalance of under 0.2 electron followed the gradient poorly.", "Where the asymmetry is near 1, Vzz's sign and axis say little.", "The remaining notes are on the crystal's structure and ground state.", "The crystal lies 24 meV per atom above another structure of this formula, one from the Materials Project in space group Fd-3m."]}, "run_times": {"this_property": ["r²SCAN+rVV10 single point with electric field gradients (28 atoms, 60 k-points): 22 s on 16 vCPUs (AMD EPYC).", "r²SCAN+rVV10 single point (28 atoms, 60 k-points): 38 s on 16 vCPUs (AMD EPYC).", "Together these used 16 vCPU-minutes."]}}